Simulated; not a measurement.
{"formula": "NbPd4Au2", "space_group": "P1", "property": "Mössbauer parameters", "of": {"nucleus": "197Au"}, "method": {"name": "r²SCAN", "program": "dft", "known_error": "Those of linear gold(I) were 11 to 38% too small, and those of square-planar gold(III) up to 1.9 mm/s off, most of all where the measured one is near zero."}, "notes": ["Spin–orbit coupling is left out, which can move the gradients at and beside Au. In our tests it moved some heavy elements' by next to nothing, and Bi's in Bi₂Se₃ by over half."], "structure": {"cell": {"a": 5.613, "b": 6.328, "c": 7.453, "alpha": 114.99, "beta": 100.21, "gamma": 102.97}, "sites": [["Nb", "1a", 0, 0, 0], ["Nb", "1a", 0.3698, 0.8658, 0.5733], ["Pd", "1a", 0.0877, 0.5953, 0.7115], ["Pd", "1a", 0.1544, 0.1447, 0.4242], ["Pd", "1a", 0.5102, 0.0078, 0.9925], ["Pd", "1a", 0.589, 0.6002, 0.7126], ["Pd", "1a", 0.662, 0.1561, 0.4416], ["Pd", "1a", 0.7365, 0.7352, 0.1349], ["Pd", "1a", 0.8772, 0.8763, 0.5779], ["Pd", "1a", 0.9541, 0.4451, 0.2865], ["Au", "1a", 0.2428, 0.739, 0.1479], ["Au", "1a", 0.3006, 0.3, 0.854], ["Au", "1a", 0.4517, 0.4359, 0.2902], ["Au", "1a", 0.8007, 0.2983, 0.8616]], "relaxed_in": "r²SCAN", "starting_structure": "a calculated one from the Alexandria database"}, "values": {"sites": {"Au1": {"isomer_shift_mm_per_s": null, "quadrupole_splitting_mm_per_s": 1.09, "Vzz_1e21_V_per_m2": 9.86, "asymmetry": 0.49, "Vzz_axis": "at 79° to its shortest bond (to Pd)"}, "Au2": {"isomer_shift_mm_per_s": null, "quadrupole_splitting_mm_per_s": 0.91, "Vzz_1e21_V_per_m2": 8.16, "asymmetry": 0.54, "Vzz_axis": "at 46° to its shortest bond (to Au)"}, "Au3": {"isomer_shift_mm_per_s": null, "quadrupole_splitting_mm_per_s": 0.43, "Vzz_1e21_V_per_m2": 4.0, "asymmetry": 0.12, "Vzz_axis": "at 72° to its shortest bond (to Pd)"}, "Au4": {"isomer_shift_mm_per_s": null, "quadrupole_splitting_mm_per_s": -1.08, "Vzz_1e21_V_per_m2": -9.8, "asymmetry": 0.5, "Vzz_axis": "at 37° to its shortest bond (to Pd)"}}}, "ground_state": {"method": "r²SCAN", "program": "dft", "energy_above_hull_meV_per_atom": 50, "magnetic_order": "none"}, "notes_on_the_results": {"notes": ["The parameters are for atoms at rest. Velocities are for the γ ray of 77.3 keV. The splitting has the sign of eQVzz, for the ground level's tabulated quadrupole moment Q of +547 mb (Stone, IAEA, INDC(NDS)-0833, 2021). A site's number counts its element's sites in the structure's order.", "At Au1 the isomer shift comes out as +2.24 mm/s.", "At Au2 the isomer shift comes out as +1.82 mm/s.", "At Au3 the isomer shift comes out as +2.18 mm/s.", "At Au4 the isomer shift comes out as +1.96 mm/s.", "By Löwdin's projections in the DFT code, Au1's d orbitals hold 9.63 electrons, and dxy + dx²−y² − (dxz + dyz)/2 − dz² is +0.08, with z along the axis of Vzz; Au2's d orbitals hold 9.64 electrons, and dxy + dx²−y² − (dxz + dyz)/2 − dz² is +0.03, with z along the axis of Vzz; Au4's d orbitals hold 9.65 electrons, and dxy + dx²−y² − (dxz + dyz)/2 − dz² is −0.04, with z along the axis of Vzz. These counts move charge from anions to cations, so they compare only between sites with like neighbours, and to about 0.03 electron. A positive imbalance makes Vzz more positive, but uneven p orbitals, which aren't counted, often outweigh it.", "The isomer shift is against a source in Pt, from the density at the nucleus by a straight line that is fitted to the measured shifts of 12 sites. It misses those by nearly a fifth of their range, so the shift isn't given as a value."]}, "run_times": {"this_property": ["r²SCAN single point with electric field gradients (14 atoms, 960 k-points): 3.6 min on 16 vCPUs (Intel Xeon).", "r²SCAN single point with electric field gradients on a coarser k-mesh as a check (14 atoms, 432 k-points): 83 s on 16 vCPUs (Intel Xeon).", "r²SCAN single point (14 atoms, 432 k-points): 1.7 min on 16 vCPUs (Intel Xeon).", "Together these used 1.8 vCPU-hours."]}}